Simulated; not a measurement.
{"formula": "ScMgFe4", "space_group": "F-43m", "property": "orbital make-up of the electronic states", "method": {"name": "r²SCAN, with Löwdin's projections of the states", "program": "our DFT code", "known_error": "In our tests on 61 crystals, our DFT code and VASP agreed within 0.05 eV on a centre and 1 point on a share nine times in ten, but another choice of orbitals often changes a share by 10 to 60% of itself, and typically moves a centre by 0.1 eV, or by 0.3 for an early metal's d and 0.7 for a metal's p."}, "notes": ["Our DFT code projects the states on free atoms' orbitals, made orthogonal by Löwdin's method, and our own script averages over energy, so counts and shares are approximate.", "A shell's centre is the mean energy of the middle 80% of its filled states, over all its element's atoms, and its marks are the means around their 10% and 90% points. Its count includes its share of the bonds, so a formally empty shell has one too.", "Energies are from the Fermi level, and states are counted down to −12 eV, or −17 for Sc 3d. A shell may have gaps between its marks, so its centre is a mean and needn't be a level. Weight in a distant band can pull a mark far out, and the centre too.", "Densities of states are of both spins, and are converged to about 5%, except beside narrow peaks and in dips. Those at the Fermi level are averaged over about 0.1 eV, so beside a steep edge they take in its tail.", "The rest of the states lies in shells that aren't named, such as most elements' outer s, or in no orbital, as between the atoms. Most metals' empty p shells aren't projected on, so their neighbours' counts and shares take in part of that weight.", "The d shell of Sc is wide enough to take in part of the neighbours' states, so its weight in the filled states and at the Fermi level can be too high.", "The remaining notes are on the crystal's structure and ground state.", "r²SCAN puts the magnetic metals Cr, Fe and Co too low in energy beside many of their compounds, so one that has been made can seem unstable, most of all where that element is among its competing phases.", "r²SCAN can give a metal moments that are too large, or that the real one lacks, and can choose the wrong order."], "values": {"filled_shells": {"Sc 3d": {"electrons_per_atom": 2.1, "centre_eV": -1.79, "lower_mark_eV": -4.1, "upper_mark_eV": -0.4}, "Fe 3d": {"electrons_per_atom": 6.8, "centre_eV": -2.4, "lower_mark_eV": -4.1, "upper_mark_eV": -0.8}}, "states_at_the_fermi_level_per_eV_per_atom": 0.66, "mean_states_per_eV_per_atom_in_ranges_from_the_fermi_level": {"−1.5 to 0 eV": 1.16, "−0.3 to 0 eV": 0.47, "0 to 0.3 eV": 1.08, "0 to 1.5 eV": 0.68}, "shares_at_the_fermi_level_percent": {"Fe 3d": 68, "Sc 3d": 12, "the rest": 21}, "states_at_the_fermi_level_per_eV_per_atom_of_its_element": {"Sc 3d": 0.45, "Fe 3d": 0.67}}, "structure": {"cell": {"a": 7.06}, "sites": [["Sc", "4a", 0, 0, 0], ["Mg", "4c", 0.25, 0.25, 0.25], ["Fe", "16e", 0.6261, 0.6261, 0.6261]], "relaxed_in": "r²SCAN", "starting_structure": "a calculated one, made by putting other elements into a structure from the Materials Project or the Crystallography Open Database and relaxing it with the learned potential PET-OMat"}, "ground_state": {"method": "r²SCAN", "program": "our DFT code", "energy_above_hull_meV_per_atom": 75, "magnetic_order": "ferrimagnetic"}, "notes_on_the_results": {"notes": ["Within 1.5 eV of the Fermi level the density of states, per eV and atom and averaged over about 0.1 eV, is highest (1.85) at −1.15 eV. It stays above half of that from −1.38 to −0.53 eV. Within 1.5 eV of the Fermi level it is lowest (0.45) at +0.75 eV."]}, "run_times": {"this_property": ["Our DFT code, r²SCAN single point with density of states (6 atoms, 9×9×9 k-mesh, 16×16×16 k-mesh for the density of states, spin-polarised): 53 s on 4 vCPUs (AMD EPYC)."]}}